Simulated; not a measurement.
{"formula": "CaNiRhGa2", "space_group": "I-4m2", "property": "orbital make-up of the electronic states", "method": {"name": "r²SCAN, with Löwdin's projections of the states", "program": "our DFT code", "known_error": "In our tests on 61 crystals, our DFT code and VASP agreed within 0.05 eV on a centre and 1 point on a share nine times in ten, but another choice of orbitals often changes a share by 10 to 60% of itself, and typically moves a centre by 0.1 eV, or by 0.3 for an early metal's d and 0.7 for a metal's p."}, "notes": ["Our DFT code projects the states on free atoms' orbitals, made orthogonal by Löwdin's method, and our own script averages over energy, so counts and shares are approximate.", "A shell's centre is the mean energy of the middle 80% of its filled states, over all its element's atoms, and its marks are the means around their 10% and 90% points. Its count includes its share of the bonds, so a formally empty shell has one too.", "Energies are from the Fermi level, and states are counted down to −12 eV, or −17 for Ga 4s and Ga 4p. A shell may have gaps between its marks, so its centre is a mean and needn't be a level. Weight in a distant band can pull a mark far out, and the centre too.", "Densities of states are of both spins, and are converged to about 5%, except beside narrow peaks and in dips. Those at the Fermi level are averaged over about 0.1 eV, so beside a steep edge they take in its tail.", "The rest of the states lies in shells that aren't named, such as most elements' outer s, or in no orbital, as between the atoms. Most metals' empty p shells aren't projected on, so their neighbours' counts and shares take in part of that weight.", "The empty d shell of Ca is projected on for the shares, and not for the counts.", "The d shell of Ca is wide enough to take in part of the neighbours' states, so its weight at the Fermi level can be too high."], "values": {"filled_shells": {"Ni 3d": {"electrons_per_atom": 8.9, "centre_eV": -1.75, "lower_mark_eV": -3.0, "upper_mark_eV": -1.1}, "Rh 4d": {"electrons_per_atom": 8.5, "centre_eV": -2.59, "lower_mark_eV": -4.3, "upper_mark_eV": -1.1}, "Ga 4s": {"electrons_per_atom": 1.3, "centre_eV": -6.75, "lower_mark_eV": -8.5, "upper_mark_eV": -2.3}, "Ga 4p": {"electrons_per_atom": 2.5, "centre_eV": -2.79, "lower_mark_eV": -5.8, "upper_mark_eV": -0.6}}, "states_at_the_fermi_level_per_eV_per_atom": 0.4, "mean_states_per_eV_per_atom_in_ranges_from_the_fermi_level": {"−1.5 to 0 eV": 0.87, "−0.3 to 0 eV": 0.46, "0 to 0.3 eV": 0.38, "0 to 1.5 eV": 0.49}, "shares_at_the_fermi_level_percent": {"Ga 4p": 37, "Rh 4d": 19, "Ca 3d": 17, "Ni 3d": 14, "Ga 4s": 6, "the rest": 7}, "states_at_the_fermi_level_per_eV_per_atom_of_its_element": {"Ca 3d": 0.33, "Ni 3d": 0.29, "Rh 4d": 0.38, "Ga 4s": 0.056, "Ga 4p": 0.37}}, "structure": {"cell": {"a": 4.072, "c": 10.433}, "sites": [["Ca", "2a", 0, 0, 0], ["Ni", "2c", 0, 0.5, 0.25], ["Rh", "2d", 0, 0.5, 0.75], ["Ga", "4e", 0, 0, 0.3735]], "relaxed_in": "r²SCAN", "starting_structure": "a calculated one from the Alexandria database"}, "ground_state": {"method": "r²SCAN", "program": "our DFT code", "energy_above_hull_meV_per_atom": 30, "magnetic_order": "none"}, "notes_on_the_results": {"notes": ["Within 1.5 eV of the Fermi level the density of states, per eV and atom and averaged over about 0.1 eV, is highest (2.41) at −1.45 eV. It stays above half of that from −2.63 to −1.07 eV, which reaches beyond those 1.5 eV. Within 1.5 eV of the Fermi level it is lowest (0.29) at −0.80 eV."]}, "run_times": {"this_property": ["Our DFT code, r²SCAN single point with density of states, 2 runs (5 atoms, 9×9×9 k-mesh, 17×17×17 k-mesh for the density of states): 45 to 55 s each on 4 vCPUs (AMD EPYC).", "Of these, the runs added for the analysis of the shells (methods run: r²SCAN) used 3.0 vCPU-minutes.", "Of these, the runs added for the analysis of the Fermi level (methods run: r²SCAN) used 3.7 vCPU-minutes.", "A calculation may also rest on runs that weren't added for it."]}}